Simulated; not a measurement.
{"formula": "Ba3LaRu2O9", "space_group": "P6_3/mmc", "property": "lattice thermal conductivity", "of": {"temperature_K": 300}, "method": {"name": "harmonic phonons by finite displacements in r²SCAN", "program": "Our DFT code for the forces and phonopy 4.13 for the interpolation, with our own scripts for the force constants and sums", "known_error": "In our tests of r²SCAN, 11 of 136 crystals with a measured structure had an imaginary mode, and in 7 crystals whose lowest mode was at 20i to 73i cm⁻¹, VASP's lay within 9 cm⁻¹ of it."}, "notes": ["Its magnetic state has less symmetry than its space group, as has any distortion that comes with it, which can split modes, and where it makes two kinds of one named point, the softer is listed.", "The remaining notes are on the crystal's structure and ground state.", "r²SCAN can choose the wrong magnetic order, or give one to a crystal that really has none."], "caution": "Some of these results are doubtful; see the notes after them.", "structure": {"cell": {"a": 5.959, "c": 15.134}, "sites": [["Ba", "2b", 0, 0, 0.25], ["Ba", "4f", "1/3", "2/3", 0.1121], ["La", "2a", 0, 0, 0], ["Ru", "4f", "1/3", "2/3", 0.6654], ["O", "6h", 0.5102, 0.0204, 0.25], ["O", "12k", 0.1777, 0.3554, 0.5965]], "relaxed_in": "r²SCAN", "starting_structure": "a calculated one from the Materials Project"}, "values": {"conductivity_W_per_m_K": null}, "ground_state": {"method": "r²SCAN", "program": "our DFT code", "energy_above_hull_meV_per_atom": 0, "magnetic_order": "antiferromagnetic"}, "notes_on_the_results": {"notes": ["No conductivity was calculated, since the Boltzmann equation needs every phonon to be real.", "There are imaginary modes at 2 of the 6 wavevectors that were calculated. The lowest calculated mode is 45i cm⁻¹ at Γ. It has 100% of its kinetic energy on O, and moves the atoms mostly perpendicular to c. O moves furthest. So the crystal would distort at 0 K, unless zero-point motion prevents it. Heat can make such a structure stable, which harmonic phonons can't show.", "The remaining notes are on the crystal's structure and ground state.", "Without a U, the gap in r²SCAN of a compound with moments on an open d shell can be several times too narrow.", "The ground state leaves out spin–orbit coupling, which is strong on Ru, and can change or remove the moments, and with them the order and any gap."]}, "run_times": {"this_property": ["Our DFT code, r²SCAN single point, 123 runs (spin-polarised): from 95 s (60 atoms, 64 k-points) to 13 min (120 atoms, 32 k-points) on 16 vCPUs, summing to 9.2 h.", "Our DFT code, PBEsol+U single point, 3 runs (60 atoms, spin-polarised): from 21 s (12 k-points) to 45 s (48 k-points) on 16 vCPUs (AMD EPYC), summing to 1.7 min.", "Our DFT code, PBEsol+U relaxation (60 atoms, 24 k-points, spin-polarised, 7 steps): 48 s on 16 vCPUs (AMD EPYC).", "Our DFT code, PBEsol+U single point with band energies, 2 runs (60 atoms, 48 k-points, spin-polarised): 45 s (bands at 8 k-points) and 1.7 min (bands at 53 k-points) on 16 vCPUs (AMD EPYC).", "Our DFT code, PBEsol+U DFPT permittivity and Born charges with their ground state (60 atoms, 30 k-points, 96-point k-mesh for the field's response in a reduced basis, spin-polarised): 40 min on 32 vCPUs (Intel Xeon).", "phonopy, phonon spectrum and thermal properties from given force constants (30 atoms): 16 s on 4 vCPUs (Intel Xeon).", "phonopy, phonon density of states from given force constants (30 atoms): 2 s on 4 vCPUs (Intel Xeon).", "Together these used 170 vCPU-hours."]}}